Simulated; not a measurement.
{"film": "amorphous In–Ga–Zn oxide (In:Ga:Zn = 2:1:1)", "defect": "two H in an oxygen vacancy", "series": "Pairs of H in oxygen vacancies in amorphous In–Ga–Zn oxide (In:Ga:Zn = 2:1:1), from site to site", "method": "Plane-wave PAW DFT in our DFT code, at the one k-point (¼, ¼, ¼) and at the film's own fixed lattice. r²SCAN found the structures, with the middle of a smooth cutoff at 330 eV in the searches and then at 540 eV. HSE06, DD-PBE0 and HISS are single points at those structures, at 510 eV. DD-PBE0 has 1/ε∞ = 0.267 of exact exchange, by the film's calculated ε∞, and HISS is a double range-separated hybrid. An even number of electrons was relaxed without spin, and then tested for a lower magnetic state in r²SCAN, but in the hybrids only at saddles with a narrow gap. \"HSE06, relaxed\" is no single point, but has each structure converged again in HSE06. At each charge DFT relaxed starting structures about the site, and for a full shell that stayed there a learned potential proposed more. The lowest form at the site was taken, which needn't be the lowest in the cell. Where hops were searched, it then settled, step by step, into any lower minimum that it reaches with its electrons kept, either over less than 0.2 eV or, if that minimum is no hop away, by a way no higher than its lowest hop. Values are for the settled form unless they say otherwise. At charge 0 only forms with both H on metals were searched, and others may lie lower. At +2, which was searched less widely, the pair is H₂, or one H on metal with a hydroxyl near it. A formation energy has the Fermi level at the conduction edge, counts O from ½O₂ and H from ½H₂ at rest, and has Kumagai and Oba's correction for a charge's images. A level (q/q′) is the Fermi level at which those charges tie. Levels are counted from the same method's conduction edge in the perfect cell, with its atoms at rest, so a negative one is in the gap and a positive one in the band. That edge is at Γ, from a 2×2×2 mesh. Electrons that spread over more than a quarter of the atoms are the band's, and give no value. Atoms' shares and charges, lengths and harmonic wavenumbers are r²SCAN's. A free energy adds the ideal gas and three modes for each atom that comes or goes, and no other change in the film's vibrations or edges. To see whether the glass itself had relaxed, each full shell's form was undone, with any missing O put back in the best of up to 25 holes. A form one hop away wasn't, and may include such a gain. It's the end of one of the lowest few hops, and others may end lower. In, Ga and Zn count as bonded to O within 2.65, 2.35 and 2.5 Å, and to H within 2.45, 2.2 and 2.25. A bond to O is broken or made if it passes that by 0.15 Å on both sides. Coordinates are in Å from the O, the vacant site, the H or the middle of two H.", "film's_making": "The film is modelled by 8 cubic, periodic and stoichiometric cells of 171 atoms, with no surface and no hydrogen of their own. A learned potential cooled each from a melt, at 10 K/ps from 1,900 to 700 K, at no pressure. r²SCAN relaxed the cells to zero pressure, though a cube keeps a shear stress of about 1 GPa, and aged them: it put a vacancy (neutral, and +2) or a proton at each O, or a hydride beside each metal atom, relaxed, undid that and relaxed again, and kept any form that was over 0.04 eV lower with no O–O or metal–metal bond. A wider search can still find lower ones. A sputtered or ALD film isn't made so, and its structure may differ.", "known_errors": "At 34 sites r²SCAN's search was repeated with twice the effort and another seed. Of their 60 forms, 49 kept their energy within 0.05 eV. Seven came out lower, by up to 0.4 eV (about 30% of r²SCAN's gap), and four higher, by up to 0.75. Forms in five compositions were relaxed again in cells eight times as large, in r²SCAN at the lower cutoff and with no new search. Some bare vacancies then gave their electrons to the band, and fell by 0.4 to 1.5 eV (30% of r²SCAN's gap or more), so the small cell can hold forms that a film wouldn't. They were all three neutral ones whose filled level lay within 0.3 eV of the conduction edge, three of 13 from there to 0.7, and seven of nine at +1 within 0.6, but none of 13 deeper forms. With electrons kept at the defect, 39 levels moved by 0.05 eV (root mean square; 4% of that gap), and 81 formation energies by 0.06, but 20 others, in which more than five atoms move over 0.5 Å, by 0.18 (15%). At the same structures, 16 r²SCAN levels differed in VASP by 0.04 eV, and 40 formation energies by 0.07 (root mean squares; 3 and 5% of the gap). From each method's conduction edge, 29 levels lay on average 0.57 eV higher in r²SCAN than in the RPA with G₀W₀'s edge, and 0.40 higher in HSE06 (19 and 14% of G₀W₀'s gap). DD-PBE0's and HISS's differed from the RPA's by 2 and 5% of it (root mean squares), though their gaps are 17% wider.", "lab_check": "We found no measured thermodynamic level or formation energy of this defect in an amorphous film, so those and their trends with composition are unchecked. HSE06's gap of amorphous InGaZnO₄ is 21% under measured ones, and DD-PBE0's and HISS's are 8 to 9% over.", "cell": {"atoms": "In36 Ga18 Zn18 O99", "side_Å": 13.19, "film's_density_g/cm³": 6.1}, "site": "cell 5, site 77 (In2Zn2), an O that was chosen at random, apart from its cell's others", "that_O_in_the_perfect_film": {"its_metals_(and_how_many_O_each_has)": "Zn at 1.99 Å (5 O), Zn at 2.02 Å (4 O), In at 2.15 Å (6 O), In at 2.17 Å (6 O)", "Bader_charge_e": -1.3, "electron's_potential_energy_over_the_mean_at_O_eV": -0.05, "atoms_within_3.5_Å_xyz": "O 0.00 0.00 0.00; Zn 1.38 -1.14 0.86; Zn 0.48 0.66 -1.85; In -0.11 1.40 1.63; In -1.94 -0.66 -0.70; O -1.45 0.72 -2.24; O 1.71 0.24 2.35; O -1.20 2.70 0.27; O 1.55 -2.60 -0.33; O -1.60 0.25 2.67; O 1.46 2.26 -1.63; O 0.20 -2.07 2.51; O 3.26 -0.35 -0.14; O -2.36 -2.28 0.56; O 1.65 -0.47 -2.93; O 1.57 2.88 1.00; O -3.31 0.92 0.05; Zn -1.76 -1.80 2.39"}, "cell's_gap_eV": {"r²SCAN": 1.26, "HSE06": 2.34, "DD-PBE0": 3.2, "HISS": 3.25, "HSE06, relaxed": 2.39}, "calculated_static_permittivity_in_the_correction": 13.8, "charges": [{"charge": "+2", "starting_structures": "31, of which 4 went to another place or bonding", "hydrogen_is": "one H on metal and a hydroxyl", "hydrogen": [{"nearest_O_Å": 2.848, "its_metals": "Zn at 1.85 Å (4 O), In at 2.07 Å (5 O), In at 2.24 Å (5 O)", "other_H_Å": 2.991, "Bader_charge_e": -0.51}, {"nearest_O_Å": 0.976, "next_O_Å": 1.93, "between_those_O_Å": 2.9, "nearest_O's_metals": "In at 2.07 Å (5 O), Zn at 2.15 Å (4 O)", "other_H_Å": 2.991, "Bader_charge_e": 0.58}], "from_the_chosen_site_Å": 1.32, "film's_change": {"furthest_move": "In by 0.74 Å", "move_over_0.5_Å": "1 In, 2 Zn and 1 O", "bonds_broken": "2 In–O and 1 Zn–O", "bonds_made": "2 In–O"}, "atoms_within_3.5_Å_xyz": "H -1.32 0.03 0.70; H 1.32 -0.03 -0.70; O 1.60 0.12 0.22; Zn 0.11 -0.96 1.33; Zn -0.71 1.09 -1.83; O 0.47 -0.27 -2.42; O 0.61 -2.41 0.22; O 0.22 2.53 -1.13; In 1.80 2.17 0.44; O 0.50 0.46 2.85; In -1.27 1.65 2.24; In -3.11 -0.48 -0.21; O -2.59 0.93 -1.69; In 2.05 -2.48 -1.31", "H's_wavenumbers_cm⁻¹": [3511, 1116, 1064, 766, 750, 700], "formation_energy_eV": {"r²SCAN": 3.02, "HSE06": 3.21, "DD-PBE0": 3.97, "HISS": 4.22, "HSE06, relaxed": 3.23}, "of_which_the_images'_correction_in_r²SCAN_eV": 0.37, "to_add_for_a_free_energy_eV": {"for its O, against 0.2 bar of O₂": {"100 °C": -0.39}, "for its H, against 0.05 bar of H₂": {"100 °C": 0.72}, "note": "Those two gases can't be in equilibrium together. In H₂, water sets a far lower potential for O, which wasn't calculated."}}, {"charge": "+1", "starting_structures": "2, of which 1 trapped their charge elsewhere in the film and 1 gave electrons to the conduction band", "no_form": "r²SCAN found none here, and the hybrids weren't tried."}, {"charge": "0", "starting_structures": "39", "hydrogen_is": "two H on metals", "hydrogen": [{"nearest_O_Å": 2.726, "its_metals": "Zn at 1.90 Å (4 O), In at 2.02 Å (5 O), In at 2.19 Å (4 O)", "other_H_Å": 2.466, "Bader_charge_e": -0.51}, {"nearest_O_Å": 2.425, "its_metals": "In at 1.88 Å (5 O), In at 2.07 Å (4 O), Zn at 2.20 Å (3 O)", "other_H_Å": 2.466, "Bader_charge_e": -0.45}], "from_the_chosen_site_Å": 1.0, "film's_change": {"furthest_move": "O by 0.88 Å", "move_over_0.5_Å": "2 O", "bonds_broken": "1 In–O", "bonds_made": "1 In–O"}, "H's_wavenumbers_cm⁻¹": [1366, 1044, 940, 799, 740, 630], "formation_energy_eV": {"r²SCAN": 4.23, "HSE06": 4.05, "DD-PBE0": 4.06, "HISS": 4.28, "HSE06, relaxed": 4.04}, "to_add_for_a_free_energy_eV": {"for its O, against 0.2 bar of O₂": {"100 °C": -0.39}, "for its H, against 0.05 bar of H₂": {"100 °C": 0.57}, "note": "Those two gases can't be in equilibrium together. In H₂, water sets a far lower potential for O, which wasn't calculated."}}], "level_(+2/0)_from_the_conduction_edge_eV": {"r²SCAN": 0.6, "HSE06": 0.42, "DD-PBE0": 0.04, "HISS": 0.03, "HSE06, relaxed": 0.4}, "stable_charge_at_the_conduction_edge,_before_any_hop": {"r²SCAN": "+2", "HSE06": "+2", "DD-PBE0": "+2", "HISS": "+2", "HSE06, relaxed": "+2"}, "those_methods_agree_on_it": true, "formation_energy_of_this_site's_vacancy_with_no_H,_before_any_settling_elsewhere,_by_charge_eV": {"+2": {"r²SCAN": 4.24, "HSE06": 4.49, "DD-PBE0": 5.28, "HISS": 5.64, "HSE06, relaxed": 4.52}, "0": {"r²SCAN": 4.13, "HSE06": 3.9, "DD-PBE0": 3.95, "HISS": 4.33, "HSE06, relaxed": 3.89}}, "energy_of_filling_it_from_H₂,_for_each_H,_with_electrons_at_the_conduction_edge_eV": {"from charge 0 to 0": {"r²SCAN": 0.05, "HSE06": 0.08, "DD-PBE0": 0.06, "HISS": -0.03, "HSE06, relaxed": 0.07}, "from charge +2 to 0": {"r²SCAN": 0.0, "HSE06": -0.22, "DD-PBE0": -0.61, "HISS": -0.68, "HSE06, relaxed": -0.24}}, "note_on_the_runs": "A run of rough relaxations has up to four, with the time of all and the steps of the longest.", "run_times": ["rough r²SCAN relaxations of a search, in our DFT code, 29 runs (171 to 172 atoms): 49 to 811 s each on 8 vCPUs (AMD EPYC, Intel Xeon).", "relaxations with a learned potential, and not DFT, 2 runs (172 atoms): 8 s each on one shared H100.", "r²SCAN relaxation and single point, in our DFT code, 4 runs (171 to 172 atoms): 189 to 358 s each on 8 vCPUs (AMD EPYC).", "single points in HSE06, DD-PBE0, HISS, with the search for lower states, in our DFT code, 2 runs (172 atoms): 40 to 55 s each on one H200.", "HSE06 relaxation and single point, in our DFT code, 3 runs (171 to 172 atoms): 23 to 34 s each on one H200.", "r²SCAN force constants by finite differences, in our DFT code, 3 runs (171 to 172 atoms): 364 to 679 s each on 8 vCPUs (AMD EPYC, Intel Xeon).", "the molecule O₂ in each method, in our DFT code (2 atoms): 291 s on 8 vCPUs (AMD EPYC).", "the molecule H₂ in each method, in our DFT code (2 atoms): 179 s on 8 vCPUs (AMD EPYC).", "single points in HSE06, DD-PBE0, HISS, with the search for lower states, in our DFT code (171 atoms): 45 s on one H100.", "single points in r²SCAN, HSE06, DD-PBE0, HISS, with the search for lower states, in our DFT code (171 atoms): 144 s on one H200.", "single points in HSE06, with the search for lower states, in our DFT code (171 atoms): 37 s on one H200."]}